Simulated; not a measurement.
{"formula": "ZrGa6Al", "space_group": "Cmmm", "property": "optical response and colour of a metal", "method": {"name": "r²SCAN", "program": "dft", "known_error": "In our tests on 21 metals, its reflectance near 633 nm missed the measured one by 4 percentage points in the median, but by 19 to 28 in copper, TiN and AuAl₂, and in an earlier test by 38 in VN."}, "notes": ["The spectrum is that of independent particles, without local fields or spin–orbit coupling. The free electrons' damping isn't calculated, but taken as 0.1 eV. The transitions between bands are smeared by 0.1 eV, and their lifetimes, which would smooth peaks and dips, are left out.", "A reflectance is a flat surface's at normal incidence, and the colour is that of its mirror reflection in daylight. They and ε are means over polarisations. The film is free-standing and has that mean ε, and the sunlight is AM1.5G. The sphere is far smaller than the wavelength, and a value for a range is a mean over photon energy.", "The lowest plasmon is taken as the first energy at which ε₁ rises through zero with an ε₂ under 2, or under 5 if that zero is sharp. The strongest peak of energy loss can lie far higher. Over 8 eV ε₁ often grazes zero, so the plasmon can be many eV wide, and another zero could have counted. Its energy hasn't been tested against measurement."], "values": {"unscreened_plasma_energy_of_free_electrons_eV": 6.11, "least_unscreened_plasma_energy_over_polarisations_eV": 5.17, "polarisation_of_plasmon_and_onset": "along b", "lowest_plasmon_eV": 14.65, "interband_onset_eV": null, "reflectance_percent": {"450 nm": 71, "550 nm": 71, "633 nm": 71, "650 nm": 71}, "permittivity_at_633_nm": {"ε1": -16, "ε2": 39}, "interband_ε2": {"0.5 eV": 94, "0.75 eV": 81, "1 eV": 74, "1.25 eV": 54, "1.5 eV": 49, "2 eV": 37, "3 eV": 22, "5 eV": 6.7}, "plasmonic_quality_−ε1/ε2_at_633_nm": 0.4, "colour_CIELAB": {"L*": 87, "a*": 0, "b*": 0, "C*": 0}, "sunlight_absorbed_by_an_opaque_piece_percent": 27, "daylight_through_a_10_nm_film_percent": 10, "width_of_hyperbolic_range_eV": 0.0, "absorption_of_a_small_sphere_in_water_um2_per_um3": {"400 to 700 nm": 7.4, "700 to 1350 nm": 2.5}, "mean_interband_ε2_from_800_to_2500_nm": 69}, "structure": {"cell": {"a": 5.941, "b": 9.49, "c": 4.991}, "sites": [["Zr", "2a", 0, 0, 0], ["Ga", "4e", 0.25, 0.25, 0], ["Ga", "4h", 0.29, 0, 0.5], ["Ga", "4j", 0, 0.2062, 0.5], ["Al", "2b", 0.5, 0, 0]], "relaxed_in": "r²SCAN", "starting_structure": "a calculated one from the Alexandria database"}, "ground_state": {"method": "r²SCAN", "program": "dft", "energy_above_hull_meV_per_atom": 146, "magnetic_order": "none"}, "notes_on_the_results": {"notes": ["The free electrons' plasma energy is 6.11 eV (6.3 along a, 6.8 along b and 5.2 along c). The plasmon is given for light polarised along b, where the crystal conducts best. With the transitions between bands, the lowest plasmon lies at 14.65 eV, where that polarisation's ε₁ rises through zero and ε₂, with the free electrons' part, is 0.14.", "For light polarised along b, the ε₂ of the transitions between bands is already over 1 at 0.3 eV, the lowest energy that is looked at, so no onset is given. A clear window, in which it stays under 1 just above the plasmon, is looked for only where the plasmon lies under 5 eV.", "At 633 nm, depending on the polarisation, it reflects 66% along a, 72% along b and 76% along c, a contrast of 10 points.", "The absorption of a small sphere of it in water has no strong, clear peak between 0.5 and 5 eV, but rises to 45 μm² per μm³ by 5 eV. The sphere's plasmon needs ε₁ near −3.5 and a small ε₂.", "From 0.59 eV to 0.91 eV, ε₁ is negative for one polarisation and positive for another. But to count as hyperbolic it has to be larger in size than ε₂ in both, and no such range is 0.05 eV wide. Within that stretch it comes nearest at 0.75 eV, where ε is −33 + 75i along a, −79 + 97i along b and 30 + 96i along c."]}, "run_times": {"this_property": ["r²SCAN single point with independent-particle optics (8 atoms, 448 k-points, 112-point k-mesh for the optics, 95 bands, k·p interpolation between the k-points): 34 s on 4 vCPUs (AMD EPYC)."]}}